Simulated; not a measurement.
{"formula": "BaCaGa4O8", "space_group": "Imm2", "property": "infrared spectrum", "method": {"name": "r²SCAN, from the harmonic vibrations at Γ and the Born charges", "program": "dft", "known_error": "In our tests of r²SCAN on 200 measured infrared and Raman lines of 41 crystals, half of the frequencies were within 1.6% and nine in ten within 7%, soft ones worst, but no intensity was compared with a measurement."}, "notes": ["By symmetry, the optical modes are 8A2, seen in Raman spectra alone; and 11A1 + 10B1 + 10B2, seen in both Raman and infrared spectra.", "Only a few kinds of bond are examined in naming a mode's motion, so it may also stretch others.", "The lines are at their harmonic, transverse frequencies. Stability away from Γ wasn't calculated. Intensities are areas, averaged over directions and for a mole of the formula as it's written. A relative one has the largest as 100, and is null where symmetry forbids the line. Brackets give the direction of the field that is absorbed. Only the main shares of the kinetic energy are given.", "The remaining notes are on the crystal's structure and ground state.", "The gap in r²SCAN is typically 20 to 30% too narrow, by our tests."], "caution": "Some of these results are doubtful; see the notes after them.", "values": {"infrared_active_lines": 31, "strongest_line_cm-1": 651, "its_intensity_km_per_mol": 892, "total_intensity_km_per_mol": 7756, "highest_polar_longitudinal_frequency_cm-1": 807, "lines": [{"frequency_cm-1": 81, "symmetry": "A1 (∥ c)", "relative_intensity": 7, "raman_active": true, "kinetic_energy": "Ba 76%"}, {"frequency_cm-1": 89, "symmetry": "B2 (∥ b)", "relative_intensity": 7, "raman_active": true, "kinetic_energy": "Ba 66%"}, {"frequency_cm-1": 100, "symmetry": "B1 (∥ a)", "relative_intensity": 16, "raman_active": true, "kinetic_energy": "Ba 67%, Ga 18%"}, {"frequency_cm-1": 128, "symmetry": "A2", "relative_intensity": null, "raman_active": true, "kinetic_energy": "Ga 84%, O 16%"}, {"frequency_cm-1": 129, "symmetry": "B1 (∥ a)", "relative_intensity": 7, "raman_active": true, "kinetic_energy": "O 47%, Ca 39%"}, {"frequency_cm-1": 140, "symmetry": "A1 (∥ c)", "relative_intensity": 15, "raman_active": true, "kinetic_energy": "O 64%, Ga 20%, Ca 16%"}, {"frequency_cm-1": 143, "symmetry": "A2", "relative_intensity": null, "raman_active": true, "kinetic_energy": "Ga 88%"}, {"frequency_cm-1": 157, "symmetry": "B2 (∥ b)", "relative_intensity": 17, "raman_active": true, "kinetic_energy": "Ga 42%, O 37%"}, {"frequency_cm-1": 173, "symmetry": "B2 (∥ b)", "relative_intensity": 12, "raman_active": true, "kinetic_energy": "O 84%"}, {"frequency_cm-1": 184, "symmetry": "A2", "relative_intensity": null, "raman_active": true, "kinetic_energy": "Ga 80%, O 20%"}, {"frequency_cm-1": 191, "symmetry": "B1 (∥ a)", "relative_intensity": 14, "raman_active": true, "kinetic_energy": "Ga 46%, O 43%"}, {"frequency_cm-1": 206, "symmetry": "A1 (∥ c)", "relative_intensity": 9, "raman_active": true, "kinetic_energy": "O 39%, Ca 32%, Ga 30%"}, {"frequency_cm-1": 219, "symmetry": "B2 (∥ b)", "relative_intensity": 3, "raman_active": true, "kinetic_energy": "Ca 51%, Ga 25%, O 24%"}, {"frequency_cm-1": 231, "symmetry": "A2", "relative_intensity": null, "raman_active": true, "kinetic_energy": "O 93%"}, {"frequency_cm-1": 239, "symmetry": "A1 (∥ c)", "relative_intensity": 13, "raman_active": true, "kinetic_energy": "O 54%, Ga 44%"}, {"frequency_cm-1": 239, "symmetry": "B1 (∥ a)", "relative_intensity": 6, "raman_active": true, "kinetic_energy": "O 37%, Ga 33%, Ca 30%"}, {"frequency_cm-1": 254, "symmetry": "B2 (∥ b)", "relative_intensity": 0, "raman_active": true, "kinetic_energy": "Ga 64%, O 23%"}, {"frequency_cm-1": 265, "symmetry": "B1 (∥ a)", "relative_intensity": 1, "raman_active": true, "kinetic_energy": "Ga 61%, O 33%"}, {"frequency_cm-1": 266, "symmetry": "A1 (∥ c)", "relative_intensity": 7, "raman_active": true, "kinetic_energy": "Ca 38%, O 31%, Ga 30%"}, {"frequency_cm-1": 297, "symmetry": "A1 (∥ c)", "relative_intensity": 4, "raman_active": true, "kinetic_energy": "O 62%, Ga 35%"}, {"frequency_cm-1": 306, "symmetry": "B1 (∥ a)", "relative_intensity": 67, "raman_active": true, "kinetic_energy": "O 60%, Ga 30%"}, {"frequency_cm-1": 338, "symmetry": "A1 (∥ c)", "relative_intensity": 0, "raman_active": true, "kinetic_energy": "O 81%, Ga 19%"}, {"frequency_cm-1": 343, "symmetry": "B2 (∥ b)", "relative_intensity": 80, "raman_active": true, "kinetic_energy": "O 73%, Ga 19%"}, {"frequency_cm-1": 423, "symmetry": "A1 (∥ c)", "relative_intensity": 79, "raman_active": true, "kinetic_energy": "O 76%, Ga 24%"}, {"frequency_cm-1": 424, "symmetry": "B2 (∥ b)", "relative_intensity": 0, "raman_active": true, "kinetic_energy": "O 62%, Ga 38%"}, {"frequency_cm-1": 485, "symmetry": "A2", "relative_intensity": null, "raman_active": true, "kinetic_energy": "O 88%", "motion": "stretches Ga–O"}, {"frequency_cm-1": 514, "symmetry": "B1 (∥ a)", "relative_intensity": 54, "raman_active": true, "kinetic_energy": "O 78%, Ga 22%", "motion": "stretches Ga–O"}, {"frequency_cm-1": 520, "symmetry": "A1 (∥ c)", "relative_intensity": 17, "raman_active": true, "kinetic_energy": "O 94%", "motion": "stretches Ga–O"}, {"frequency_cm-1": 541, "symmetry": "B2 (∥ b)", "relative_intensity": 76, "raman_active": true, "kinetic_energy": "O 79%, Ga 21%", "motion": "stretches Ga–O"}, {"frequency_cm-1": 543, "symmetry": "A1 (∥ c)", "relative_intensity": 72, "raman_active": true, "kinetic_energy": "O 79%, Ga 21%", "motion": "stretches Ga–O"}, {"frequency_cm-1": 554, "symmetry": "B1 (∥ a)", "relative_intensity": 16, "raman_active": true, "kinetic_energy": "O 79%, Ga 21%", "motion": "stretches Ga–O"}, {"frequency_cm-1": 642, "symmetry": "A2", "relative_intensity": null, "raman_active": true, "kinetic_energy": "O 88%", "motion": "stretches Ga–O"}, {"frequency_cm-1": 651, "symmetry": "B2 (∥ b)", "relative_intensity": 100, "raman_active": true, "kinetic_energy": "O 89%", "motion": "stretches Ga–O"}, {"frequency_cm-1": 666, "symmetry": "B1 (∥ a)", "relative_intensity": 51, "raman_active": true, "kinetic_energy": "O 93%", "motion": "stretches Ga–O"}, {"frequency_cm-1": 668, "symmetry": "A1 (∥ c)", "relative_intensity": 68, "raman_active": true, "kinetic_energy": "O 90%", "motion": "stretches Ga–O"}, {"frequency_cm-1": 669, "symmetry": "A2", "relative_intensity": null, "raman_active": true, "kinetic_energy": "O 88%", "motion": "stretches Ga–O"}, {"frequency_cm-1": 708, "symmetry": "B2 (∥ b)", "relative_intensity": 4, "raman_active": true, "kinetic_energy": "O 97%", "motion": "stretches Ga–O"}, {"frequency_cm-1": 770, "symmetry": "B1 (∥ a)", "relative_intensity": 45, "raman_active": true, "kinetic_energy": "O 95%", "motion": "stretches Ga–O"}, {"frequency_cm-1": 781, "symmetry": "A2", "relative_intensity": null, "raman_active": true, "kinetic_energy": "O 94%", "motion": "stretches Ga–O"}]}, "structure": {"cell": {"a": 8.235, "b": 9.185, "c": 5.159}, "sites": [["Ba", "2a", 0, 0, 0], ["Ca", "2b", 0, 0.5, 0.4207], ["Ga", "8e", 0.2084, 0.3325, 0.9495], ["O", "4c", 0.1925, 0, 0.5633], ["O", "4d", 0, 0.3262, 0.0786], ["O", "8e", 0.2047, 0.3345, 0.5918]], "relaxed_in": "r²SCAN", "starting_structure": "a measured one from the Crystallography Open Database"}, "ground_state": {"method": "r²SCAN", "program": "dft", "energy_above_hull_meV_per_atom": 0, "magnetic_order": "none"}, "notes_on_the_results": {"notes": ["The second strongest line, at 343 cm⁻¹, is 80% as strong as the strongest, so a small error could make them change places.", "The Born charges, as means over directions and each element's atoms, are 2.69 for Ba, 2.46 for Ca, 2.66 for Ga and −1.97 for O. A line's dipole needn't follow from the mean Born charges, since their principal values run from −2.64 to −1.47 for O."]}, "run_times": {"this_property": ["r²SCAN DFPT Γ-point phonons, permittivity and Born charges with their ground state (14 atoms, 45 k-points, further k-points of its own for the field's response): 32 s on 16 vCPUs (AMD EPYC)."]}}